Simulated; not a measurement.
{"film": "amorphous Nb₂O₅", "guest": "Rh", "method": "Plane-wave PAW DFT in our DFT code, at Γ, in fixed periodic cells with one added atom of the guest. Many starts were proposed by a learned potential, and r²SCAN found every structure here, with a cutoff of 330 eV, coarse grids and a held total spin. Energies are single points at those structures, with a free spin and the program's search for lower electronic states, in r²SCAN, r²SCAN+rVV10 and PBEsol at 570 eV, and in HSE06 and DD-PBE0 at 510 eV. (The cutoffs are smooth, and the program's warnings quote their upper ends, 10% higher.) Another method may prefer another site, spin or path than r²SCAN's. DD-PBE0 is PBE0 with 1/ε∞ of exact exchange, here 0.21. A full shell with a wide gap was tested for a magnetic state only in r²SCAN. There is no spin–orbit coupling, and no thermal or zero-point term. A cell's highest filled and lowest empty Kohn–Sham levels are given where they lie at the guest, shifted for its images, which can put them outside the gap.", "cells": "The film is modelled by 6 periodic cells, with no surface, which were chosen from 8 for a low energy and a wide gap. First the learned potential PET-MAD-S 1.6 quenched them from the melt at a median rate of about 60 K/ps, with springs to keep hot anions from pairing. r²SCAN, in an earlier build of our DFT code, then aged each by keeping whichever of over 100 local disturbances lowered it, and r²SCAN+rVV10 relaxed it to zero stress. This record uses 2 of them.", "check_against_measurements": "We found no measured energy of solution or charge level to check these against. Ten ions' bonds in silica, two silicate glasses and As₂Se₃ were a mean of 3.7% from those in X-ray absorption, and mostly too long, which missed our mark of 3%. The measured ions have compensating charges nearby, which these lack, and six are in a glass of another composition.", "known_errors": "Cells scatter by a median 0.14 eV, and in 10 trials another seed's first search moved the stablest energy by a mean of 0.15 eV (each about 6% of a typical one), and at worst by 0.65 eV. In cells four times as large, 9 energies at charge +1 moved by a mean of 0.02 eV (about 1%), 16 at +2 by 0.10 eV (2%), and 10 at higher charges by 0.25 eV (5%), and at worst by 0.53 eV. About a tenth of charged sites have a potential that is centred away from the guest, and can be further off. VASP's r²SCAN, at the same structures, differed from 21 energies of solution by a mean of 0.04 eV (1.5%). A search twice as hard found a site over 0.1 eV lower for 16 of 81 charges, and ended that much higher for 3. Real films have rarer and deeper sites, and other defects, than a few small cells do, and their density may differ.", "film_alone": {"atoms_in_a_cell": {"Nb": 30, "O": 75}, "density_g_per_cm3": 4.68, "r²SCAN_permittivity_at_Γ_as_a_median_of_three_cells": {"static": 28.26, "optical": 4.8}, "gap_at_Γ_eV": {"r²SCAN": 3.12, "r²SCAN+rVV10": 3.12, "PBEsol": 2.72, "HSE06": 4.12, "DD-PBE0": 4.53}}, "definitions": "An energy of solution is that of moving one atom from its own crystal (fcc Rh, relaxed in each semilocal method on a dense mesh), or from the vacuum, to the lowest site found in a cell. Any electrons go to or from the middle of that method's gap. A real contact sets another Fermi level, and each eV higher adds the charge × 1 eV, so a negative energy needn't mean that the metal dissolves. A charge is the whole cell's, and needn't be the guest's oxidation state. Its images are corrected by Kumagai and Oba's scheme. Charges from −1 to +3 were tried. A learned potential relaxed over 100 starts in a cell, in its voids and its bonds, and at each charge r²SCAN relaxed the lowest few and some others. In cell 1 r²SCAN also started from low sites found there for Au, Mo and Fe. In cell 2 r²SCAN also started from low sites found there for Mo and W. The guest replaces no atom, so a slow reaction with the film could end lower. A charge has values only if r²SCAN leaves no loose electron, hole or spin in the film in at least half of the cells, though the film's own bonds may take up or give a pair of electrons. A level under 0 or over the gap lies in a band. Two of the film's atoms count as bonded up to 0.33 Å over their covalent radii's sum, unless both are Si, Ge, B or P and they share two or more N, O or C neighbours. A bond is listed as broken or made only if their distance also changes by over 0.5 Å, and a metal's contacts with metals, Si or Ge aren't listed.", "stablest_charge_at_mid-gap": {"r²SCAN": "+3", "r²SCAN+rVV10": "+3", "PBEsol": "+3", "HSE06": "+3", "DD-PBE0": "+3"}, "its_mean_energy_of_solution_eV": {"from_its_crystal": {"r²SCAN": -0.39, "r²SCAN+rVV10": -0.45, "PBEsol": -0.1}, "from_the_free_atom": {"r²SCAN": -5.79, "r²SCAN+rVV10": -6.24, "PBEsol": -6.77, "HSE06": -5.68, "DD-PBE0": -5.64}}, "references'_moments_μB": {"the_free_atom": 3.0}, "mean_charge_levels_over_the_valence_edge_eV": {"r²SCAN": {"+3/+1": 2.03, "+1/−1": 2.73}, "r²SCAN+rVV10": {"+3/+1": 2.02, "+1/−1": 2.72}, "PBEsol": {"+3/+1": 1.83, "+1/−1": 2.44}, "HSE06": {"+3/+1": 2.82, "+1/−1": 3.56}, "DD-PBE0": {"+3/+1": 2.96, "+1/−1": 3.71}}, "methods_agree_on": {"the_stablest_charge": true, "the_sign_from_its_crystal": true, "the_sign_from_the_free_atom": true}, "by_charge": {"−1": {"mean_from_its_crystal_eV": {"r²SCAN": 2.89, "r²SCAN+rVV10": 2.79, "PBEsol": 2.99}, "mean_from_the_free_atom_eV": {"r²SCAN": -2.52, "r²SCAN+rVV10": -3.0, "PBEsol": -3.68, "HSE06": -1.18, "DD-PBE0": -1.37}, "r²SCAN_lowest_sites": {"cell 1": {"charge_correction_in_that_eV": 0.05, "film's_bonds_changed": {"broken": {"Nb–O": 2}, "made": {"Nb–O": 2}}, "neighbours_Å": "O 2.05, O 2.05, O 2.27, Nb 2.32", "guest's_Bader_charge_e": 0.32, "cell's_moment_μB": 0, "highest_filled_level": {"over_the_film's_valence_edge_eV": 2.4, "share_on_the_guest": 0.57}, "atoms_within_3.6_Å_of_the_guest_xyz": "O 0.09 -0.79 1.89; O 0.52 0.66 -1.87; O -1.87 1.04 0.78; Nb 2.15 0.69 -0.54; O 2.11 0.88 1.48; O -2.47 -0.96 -1.16; Nb 0.42 0.91 2.79; O 2.76 -1.16 -0.98; O 1.81 2.70 -0.55; O -0.08 2.56 2.08; Nb -3.31 -0.19 0.89; Nb -1.38 3.06 0.73; O -2.62 -2.15 0.89; O -1.94 1.13 -2.72; O 1.50 -3.04 1.15"}, "cell 2": {"from_its_crystal_eV": 2.53, "charge_correction_in_that_eV": 0.06, "film's_bonds_changed": {"broken": {"Nb–O": 1}, "made": {"Nb–O": 1}}, "neighbours_Å": "O 2.08, O 2.08, Nb 2.40, O 2.46", "guest's_Bader_charge_e": 0.12, "cell's_moment_μB": 0, "highest_filled_level": {"over_the_film's_valence_edge_eV": 2.28, "share_on_the_guest": 0.74}, "atoms_within_3.6_Å_of_the_guest_xyz": "O 1.88 -0.78 0.41; O -2.07 0.08 0.17; Nb -1.28 0.66 1.93; O -0.12 1.28 -2.10; Nb 0.87 -1.69 1.74; O 1.97 1.96 -0.45; O -0.82 -1.24 2.60; O 2.16 -0.70 -2.05; Nb 1.87 1.08 -2.24; O -1.77 -1.62 -2.05; O 0.55 0.66 3.18"}}}, "0": {"mean_from_its_crystal_eV": {"r²SCAN": 1.77, "r²SCAN+rVV10": 1.68, "PBEsol": 2.21}, "mean_from_the_free_atom_eV": {"r²SCAN": -3.64, "r²SCAN+rVV10": -4.11, "PBEsol": -4.46, "HSE06": -2.64, "DD-PBE0": -2.75}, "r²SCAN_lowest_sites": {"cell 1": {"film's_bonds_changed": {"broken": {"Nb–O": 2}, "made": {"Nb–O": 2}}, "neighbours_Å": "O 2.08, O 2.08, O 2.25, Nb 2.40", "guest's_Bader_charge_e": 0.53, "cell's_moment_μB": 1.0, "guest's_Hirshfeld_moment_μB": 0.82, "highest_filled_level": {"over_the_film's_valence_edge_eV": 1.82, "share_on_the_guest": 0.72}}, "cell 2": {"from_its_crystal_eV": 1.5, "film's_bonds_changed": {"broken": {"Nb–O": 1}, "made": {"Nb–O": 1}}, "guest's_Bader_charge_e": 0.46, "cell's_moment_μB": 1.0, "guest's_Hirshfeld_moment_μB": 0.81, "highest_filled_level": {"over_the_film's_valence_edge_eV": 1.85, "share_on_the_guest": 0.54}, "atoms_within_3.6_Å_of_the_guest_xyz": "O -0.08 -0.87 1.90; O 0.80 0.70 -1.81; O 0.85 -2.02 -0.80; Nb -2.30 -0.36 0.40; O 0.42 2.34 0.38; Nb -0.03 -2.91 0.55; O 2.60 -0.85 1.42; O -1.78 -2.31 0.98; Nb 0.71 2.63 -1.69; O -2.90 1.49 0.57; O 1.25 1.28 2.85; Nb 1.63 -0.49 2.98; O -3.13 -0.94 -1.19; O -2.53 -0.23 2.47"}}}, "+1": {"mean_from_its_crystal_eV": {"r²SCAN": 0.56, "r²SCAN+rVV10": 0.48, "PBEsol": 0.84}, "mean_from_the_free_atom_eV": {"r²SCAN": -4.85, "r²SCAN+rVV10": -5.31, "PBEsol": -5.83, "HSE06": -4.17, "DD-PBE0": -4.25}, "r²SCAN_lowest_sites": {"cell 1": {"charge_correction_in_that_eV": 0.04, "film's_bonds_changed": "none", "guest's_Bader_charge_e": 0.73, "cell's_moment_μB": 0, "highest_filled_level": {"over_the_film's_valence_edge_eV": 1.37, "share_on_the_guest": 0.73}, "atoms_within_3.6_Å_of_the_guest_xyz": "O -0.68 0.99 -1.61; O 1.76 0.28 -0.98; O -1.90 -0.70 0.29; O 1.02 -0.88 1.55; Nb 0.30 -0.44 -2.56; Nb 2.65 -0.44 0.50; O -1.54 -1.36 -2.22; Nb -0.64 2.87 -1.15; O 0.90 -2.18 -2.21; O -1.40 -1.35 2.72; Nb -2.65 -2.08 -1.05; O 1.31 3.28 -0.57; O -1.55 3.21 0.44"}, "cell 2": {"from_its_crystal_eV": 0.33, "charge_correction_in_that_eV": 0.03, "film's_bonds_changed": {"broken": {"Nb–O": 2}, "made": {"Nb–O": 1}}, "neighbours_Å": "O 1.98, O 2.00, O 2.05, O 2.13, Nb 2.53", "guest's_Bader_charge_e": 0.78, "cell's_moment_μB": 0, "highest_filled_level": {"over_the_film's_valence_edge_eV": 1.11, "share_on_the_guest": 0.7}, "atoms_within_3.6_Å_of_the_guest_xyz": "O 0.73 0.29 1.82; O -0.28 0.06 -1.98; O -0.31 2.01 0.27; O -0.30 -2.11 0.07; Nb -2.24 1.00 0.61; O -2.46 -0.98 1.06; Nb -0.43 -2.07 -2.05; Nb 0.29 2.34 2.11; O -1.50 1.54 2.38; O -2.34 -1.57 -1.66; O -2.69 1.29 -1.36; Nb 2.67 -0.02 1.95; O 1.41 -2.42 -1.82; O 2.51 -1.78 1.37; Nb -1.34 -2.69 1.53; Nb -1.03 1.37 -3.14"}}}, "+3": {"mean_from_its_crystal_eV": {"r²SCAN": -0.39, "r²SCAN+rVV10": -0.45, "PBEsol": -0.1}, "mean_from_the_free_atom_eV": {"r²SCAN": -5.79, "r²SCAN+rVV10": -6.24, "PBEsol": -6.77, "HSE06": -5.68, "DD-PBE0": -5.64}, "r²SCAN_lowest_sites": {"cell 1": {"charge_correction_in_that_eV": 0.27, "film's_bonds_changed": {"broken": {"Nb–O": 3}, "made": {"Nb–O": 1}}, "neighbours_Å": "O 1.93, O 1.99, O 2.02, O 2.03, O 2.06, O 2.06, Nb 2.59", "guest's_Bader_charge_e": 1.4, "cell's_moment_μB": 0, "highest_filled_level": {"over_the_film's_valence_edge_eV": 0.46, "share_on_the_guest": 0.53}}, "cell 2": {"from_its_crystal_eV": -0.24, "charge_correction_in_that_eV": 0.36, "film's_bonds_changed": {"broken": {"Nb–O": 3}, "made": {"Nb–O": 2}}, "neighbours_Å": "O 1.92, O 2.00, O 2.00, O 2.05, O 2.06, O 2.14", "guest's_Bader_charge_e": 1.43, "cell's_moment_μB": 0, "highest_filled_level": {"over_the_film's_valence_edge_eV": 0.7, "share_on_the_guest": 0.57}, "atoms_within_3.6_Å_of_the_guest_xyz": "O 0.38 -0.31 1.85; O 2.00 0.04 -0.09; O 0.48 -1.95 -0.06; O -0.06 0.50 -1.99; O -0.70 1.91 0.34; O -2.14 -0.06 0.00; Nb -1.74 1.62 -1.41; Nb 0.32 -2.42 2.02; Nb 2.50 -1.97 -0.45; O 1.54 2.42 1.54; Nb 2.74 1.79 0.31; O -1.56 -2.30 1.81; Nb -2.85 -0.88 1.58; O -1.83 -0.05 3.09"}}}}, "doubts": ["Some of these results are doubtful; see the notes after them."], "notes_on_the_results": {"doubts": ["At charge −1 in cell 2, the film ends 0.14 eV lower in r²SCAN once the guest is taken out again, and that gain isn't counted.", "At charge 0 in cell 1, the charge may only just stay at the guest, as it didn't in the search's first look, which can have been at another site.", "At charge 0 in cell 2, the film ends 0.14 eV lower in r²SCAN once the guest is taken out again, and that gain isn't counted.", "At charge +1 in cell 2, the film ends 0.14 eV lower in r²SCAN once the guest is taken out again, and that gain isn't counted.", "At charge +2 in cell 2, the film ends 0.42 eV lower in r²SCAN once the guest is taken out again, and that gain isn't counted."]}, "run_times": ["the guest's starting places, by geometry alone, 2 runs: 7 s each on 4 vCPUs (Intel Xeon).", "relaxations with a learned potential, and not DFT, 20 runs (106 atoms): 6 to 21 s each on one shared H100.", "relaxations at each charge, in r²SCAN at the searches' cutoff, in our DFT code, 2 runs (106 atoms): 229 to 284 s each on one H100.", "relaxations at each charge, in r²SCAN at the searches' cutoff, in our DFT code, 11 runs (106 atoms): 728 to 2,350 s each on 4 vCPUs (AMD EPYC, AMD EPYC 9755).", "relaxations of the film with the guest taken out, in r²SCAN at the searches' cutoff, in our DFT code, 5 runs (105 atoms): 148 to 676 s each on 4 vCPUs (AMD EPYC 9755).", "single points in r²SCAN, then r²SCAN+rVV10, then PBEsol, with the search for lower states, in our DFT code, 12 runs (105 to 106 atoms): 90 to 501 s each on 8 vCPUs (AMD EPYC, AMD EPYC 9755, Intel Xeon).", "single points in HSE06, then DD-PBE0, with the search for lower states, in our DFT code, 2 runs (105 atoms): 14 to 19 s each on one H200.", "single points in r²SCAN, with the search for lower states, in our DFT code, 4 runs (105 atoms): 129 to 403 s each on 8 vCPUs (AMD EPYC 9755).", "single points in HSE06, then DD-PBE0, with the search for lower states, in our DFT code, 10 runs (106 atoms): 26 to 58 s each on one H100.", "the free atom in r²SCAN, in our DFT code (1 atoms): 34 s on 8 vCPUs (AMD EPYC).", "the free atom in r²SCAN+rVV10, in our DFT code (1 atoms): 91 s on 8 vCPUs (Intel Xeon).", "the free atom in PBEsol, in our DFT code (1 atoms): 21 s on 8 vCPUs (AMD EPYC).", "the free atom in HSE06, in our DFT code (1 atoms): 59 s on 8 vCPUs (Intel Xeon).", "the free atom in DD-PBE0, in our DFT code (1 atoms): 51 s on 8 vCPUs (Intel Xeon).", "the guest's own crystal, relaxed in r²SCAN, in our DFT code (1 atoms): 12 s on 8 vCPUs (AMD EPYC).", "the guest's own crystal, relaxed in r²SCAN+rVV10, in our DFT code (1 atoms): 25 s on 8 vCPUs (Intel Xeon).", "the guest's own crystal, relaxed in PBEsol, in our DFT code (1 atoms): 13 s on 8 vCPUs (AMD EPYC)."]}